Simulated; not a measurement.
{"material": "amorphous Y₀.₆Zr₀.₄O₁.₇ on Si", "family": "amorphous insulators on silicon, germanium and other cubic channels", "design": {"channel": "Si", "host": "Y", "guest": "Zr", "share": 0.4, "nitrogen": 0}, "what": "one cell of amorphous Y₀.₆Zr₀.₄O₁.₇", "formula": "Y22Zr15O63", "method": "Quenched from the melt with the learned potential PET-MAD, which also gave the vibrations, and relaxed with its cell in r²SCAN (our DFT code). The gap with vibrations is from one snapshot, so its difference from the gap at rest is noisy. A gap is at Γ. It passes over one filled level for every 20 anions, and up to as many empty ones that are spread over fewer than ten atoms. The optical permittivity is from r²SCAN in VASP.", "check_against_measurements": {"summary": "This method failed its check, against internal photoemission from one group on 12 channels and photoemission from seven groups on silicon. Between channels, a change in the insulator's conduction edge over the channel's valence edge was 0.68 eV off (root mean square), where 0.5 was allowed and predicting no change gives 0.70. A change of insulator was 0.69 eV off for electrons, against 0.64, and 0.87 for holes, against 0.92. Without silica, both were about twice as far off as predicting no change. Against internal photoemission, the conduction edges of insulators other than silica lay 0.5 eV too low on silicon, on average, and 0.5 eV too high on germanium. Barriers for holes were 0.7 eV too high on average, and Al₂O₃'s and HfO₂'s on silicon 0.9 to 2.3 eV too high. Nine of the alloy channels weren't compared, SiGe among them. The channel's gap, which the barrier for electrons subtracts, is unchecked, as are the density, the permittivity and the bonds.", "properties": {}}, "caveats": ["By our own rule, a cell is partly crystallised if its cations' strongest Bragg peak is over half a perfect crystal's. Glassy ones have 0.15 to 0.4 of it, and some lie between.", "The hybrid's gaps of these glasses can miss those of real films by about 2 eV either way. Silica's is 9.9 eV against a measured 8.9 (Afanas'ev and Stesmans, 2000)."], "quench_ps": 13.8, "partly_crystallised": false, "density_g_cm3": 5.266, "optical_permittivity_zz": 4.236, "gap_ev": {"r2scan": 4.556, "hse06": 5.65, "dielectric_dependent_pbe0": 6.286, "dielectric_dependent_pbe0_with_vibrations": 5.961}, "cations": {"Y": {"anions_around": 6.5, "median_bond_angstrom": 2.287}, "Zr": {"anions_around": 6.467, "median_bond_angstrom": 2.133}}, "largest_force_left_ev_angstrom": 0.032, "structure_from_learned_potential": {"lattice_angstrom": [[11.176, 0.0, 0.0], [0.0, 11.176, 0.0], [0.0, 0.0, 11.176]], "sites_fractional": [["Zr", 0.5583, 0.657, 0.5994], ["Zr", 0.1597, 0.3181, 0.0024], ["O", 0.1079, 0.9939, 0.0296], ["Y", 0.7963, 0.3129, 0.1886], ["Y", 0.2829, 0.9356, 0.9842], ["O", 0.3952, 0.0485, 0.876], ["Zr", 0.5302, 0.1277, 0.5228], ["Y", 0.7295, 0.9236, 0.5578], ["O", 0.192, 0.7649, 0.0948], ["O", 0.3524, 0.1103, 0.5714], ["Zr", 0.5514, 0.7881, 0.3433], ["O", 0.5392, 0.1709, 0.0658], ["O", 0.2032, 0.4772, 0.092], ["Y", 0.9557, 0.1109, 0.9567], ["O", 0.2478, 0.5774, 0.8433], ["O", 0.8106, 0.8244, 0.0724], ["O", 0.1085, 0.4238, 0.3986], ["Zr", 0.4498, 0.3192, 0.9995], ["O", 0.6873, 0.6573, 0.9556], ["O", 0.1683, 0.7555, 0.6053], ["Y", 0.6629, 0.1281, 0.9175], ["Y", 0.2699, 0.1461, 0.7561], ["O", 0.8081, 0.4563, 0.765], ["O", 0.7575, 0.4486, 0.0362], ["O", 0.937, 0.9229, 0.8877], ["O", 0.68, 0.674, 0.2167], ["O", 0.8368, 0.1967, 0.8188], ["O", 0.6403, 0.9262, 0.9258], ["Y", 0.0007, 0.3189, 0.7388], ["O", 0.8488, 0.1626, 0.3026], ["Zr", 0.6627, 0.486, 0.8853], ["O", 0.8827, 0.4907, 0.2269], ["Y", 0.0759, 0.5294, 0.2368], ["O", 0.6804, 0.3924, 0.3219], ["Y", 0.405, 0.4158, 0.6893], ["Y", 0.3344, 0.6133, 0.0238], ["Zr", 0.2914, 0.7315, 0.7476], ["Zr", 0.2724, 0.8048, 0.2574], ["O", 0.3821, 0.7971, 0.3998], ["Y", 0.9922, 0.8091, 0.3662], ["O", 0.1051, 0.1976, 0.8623], ["O", 0.3273, 0.4052, 0.495], ["Zr", 0.8777, 0.5771, 0.6265], ["Y", 0.3002, 0.9221, 0.5289], ["Y", 0.743, 0.566, 0.3746], ["Y", 0.5883, 0.7953, 0.0662], ["O", 0.1724, 0.6679, 0.3394], ["O", 0.427, 0.808, 0.6478], ["O", 0.8947, 0.2854, 0.574], ["O", 0.5932, 0.3135, 0.8639], ["O", 0.1681, 0.2747, 0.6378], ["O", 0.5398, 0.3097, 0.5819], ["O", 0.4285, 0.7314, 0.1729], ["O", 0.3202, 0.9828, 0.1785], ["O", 0.0393, 0.2385, 0.1068], ["O", 0.7184, 0.1285, 0.5224], ["O", 0.6029, 0.9137, 0.2227], ["Zr", 0.899, 0.1315, 0.4727], ["Y", 0.0415, 0.8855, 0.7173], ["O", 0.1363, 0.7734, 0.8604], ["O", 0.9235, 0.7132, 0.7326], ["Zr", 0.0106, 0.8307, 0.0535], ["O", 0.5131, 0.1861, 0.3541], ["O", 0.3304, 0.3224, 0.8545], ["O", 0.3989, 0.7825, 0.9052], ["O", 0.0485, 0.5136, 0.6705], ["Zr", 0.4155, 0.1543, 0.2066], ["O", 0.9228, 0.9906, 0.6044], ["O", 0.6043, 0.0844, 0.7128], ["O", 0.9705, 0.7005, 0.1974], ["O", 0.9824, 0.9365, 0.2038], ["O", 0.2249, 0.9542, 0.7205], ["O", 0.5541, 0.5407, 0.7386], ["O", 0.5415, 0.952, 0.4765], ["O", 0.4888, 0.497, 0.984], ["O", 0.8408, 0.9321, 0.3954], ["O", 0.6758, 0.7548, 0.4663], ["O", 0.793, 0.1316, 0.0661], ["Y", 0.1258, 0.0827, 0.2289], ["Y", 0.7882, 0.9916, 0.2135], ["O", 0.0707, 0.1453, 0.4168], ["O", 0.6651, 0.7916, 0.7023], ["O", 0.2961, 0.2121, 0.063], ["O", 0.1693, 0.9146, 0.3666], ["Y", 0.5125, 0.9253, 0.779], ["O", 0.9442, 0.6632, 0.968], ["Y", 0.1935, 0.5707, 0.5127], ["Y", 0.7882, 0.7985, 0.8629], ["Zr", 0.0618, 0.5972, 0.843], ["Y", 0.7202, 0.2761, 0.6699], ["O", 0.046, 0.4298, 0.9027], ["O", 0.528, 0.5933, 0.4235], ["O", 0.4399, 0.3446, 0.1861], ["O", 0.9254, 0.6366, 0.4627], ["Y", 0.4943, 0.3937, 0.3698], ["O", 0.3553, 0.5971, 0.6302], ["O", 0.7143, 0.5444, 0.5672], ["Zr", 0.817, 0.6193, 0.1031], ["Zr", 0.1937, 0.2782, 0.458], ["O", 0.2707, 0.1971, 0.3116]]}, "structure_after_r2scan": {"lattice_angstrom": [[11.028, 0.411, 0.378], [0.411, 10.724, -0.164], [0.378, -0.164, 11.583]], "sites_fractional": [["Zr", 0.5582, 0.6308, 0.603], ["Zr", 0.1666, 0.3233, 0.982], ["O", 0.1023, 0.007, 0.0362], ["Y", 0.8243, 0.3156, 0.1869], ["Y", 0.2908, 0.9695, 0.9796], ["O", 0.407, 0.057, 0.85], ["Zr", 0.5177, 0.1558, 0.4984], ["Y", 0.737, 0.9271, 0.5707], ["O", 0.1916, 0.7741, 0.0885], ["O", 0.3378, 0.1073, 0.536], ["Zr", 0.5534, 0.8106, 0.3838], ["O", 0.5348, 0.1348, 0.0541], ["O", 0.2062, 0.4801, 0.0719], ["Y", 0.9616, 0.1337, 0.9623], ["O", 0.2469, 0.5823, 0.8162], ["O", 0.7927, 0.8317, 0.0904], ["O", 0.1454, 0.4207, 0.3937], ["Zr", 0.45, 0.2967, 0.992], ["O", 0.6775, 0.655, 0.9832], ["O", 0.1486, 0.7807, 0.5979], ["Y", 0.6901, 0.096, 0.928], ["Y", 0.2936, 0.1494, 0.7322], ["O", 0.804, 0.4821, 0.7793], ["O", 0.7724, 0.4455, 0.0447], ["O", 0.9092, 0.9448, 0.9089], ["O", 0.6833, 0.6808, 0.2396], ["O", 0.8528, 0.2029, 0.8231], ["O", 0.6166, 0.9055, 0.941], ["Y", 0.9981, 0.3244, 0.7347], ["O", 0.9096, 0.1739, 0.3073], ["Zr", 0.6668, 0.4787, 0.9106], ["O", 0.8935, 0.4957, 0.237], ["Y", 0.0916, 0.5173, 0.233], ["O", 0.6833, 0.3915, 0.313], ["Y", 0.3687, 0.4239, 0.6965], ["Y", 0.3288, 0.6227, 0.9929], ["Zr", 0.2837, 0.7497, 0.7241], ["Zr", 0.2805, 0.7965, 0.2421], ["O", 0.3692, 0.8355, 0.3895], ["Y", 0.9849, 0.8098, 0.3485], ["O", 0.1163, 0.1911, 0.8476], ["O", 0.3971, 0.3385, 0.4709], ["Zr", 0.8464, 0.604, 0.6421], ["Y", 0.2282, 0.9517, 0.5016], ["Y", 0.7524, 0.5615, 0.3833], ["Y", 0.5704, 0.8058, 0.0985], ["O", 0.1696, 0.6699, 0.3316], ["O", 0.4463, 0.7923, 0.6461], ["O", 0.8852, 0.2812, 0.5911], ["O", 0.6155, 0.2903, 0.8851], ["O", 0.1985, 0.3173, 0.6386], ["O", 0.4962, 0.2434, 0.6597], ["O", 0.4184, 0.6896, 0.1569], ["O", 0.3633, 0.9501, 0.1509], ["O", 0.0315, 0.267, 0.1003], ["O", 0.7073, 0.1459, 0.5258], ["O", 0.5875, 0.9255, 0.2507], ["Zr", 0.9059, 0.135, 0.4808], ["Y", 0.026, 0.9142, 0.7353], ["O", 0.124, 0.7879, 0.8583], ["O", 0.927, 0.7387, 0.7424], ["Zr", 0.0116, 0.8356, 0.0509], ["O", 0.534, 0.1793, 0.3244], ["O", 0.3243, 0.3261, 0.8657], ["O", 0.3793, 0.7914, 0.882], ["O", 0.0261, 0.5253, 0.6684], ["Zr", 0.4222, 0.1332, 0.2017], ["O", 0.9271, 0.9886, 0.5933], ["O", 0.6754, 0.0319, 0.7409], ["O", 0.9767, 0.6969, 0.1854], ["O", 0.9655, 0.9408, 0.1971], ["O", 0.2227, 0.9611, 0.7085], ["O", 0.5358, 0.5155, 0.7341], ["O", 0.5555, 0.9642, 0.4956], ["O", 0.4873, 0.4834, 0.981], ["O", 0.8316, 0.9489, 0.3967], ["O", 0.6854, 0.7482, 0.4867], ["O", 0.7953, 0.1401, 0.0843], ["Y", 0.0938, 0.0987, 0.2238], ["Y", 0.7722, 0.0015, 0.2247], ["O", 0.0951, 0.134, 0.4774], ["O", 0.6905, 0.7376, 0.7098], ["O", 0.29, 0.1882, 0.0538], ["O", 0.1451, 0.924, 0.3311], ["Y", 0.5252, 0.9036, 0.7811], ["O", 0.9382, 0.6714, 0.9675], ["Y", 0.1471, 0.5901, 0.5141], ["Y", 0.7842, 0.7893, 0.8845], ["Zr", 0.0555, 0.6099, 0.8295], ["Y", 0.7041, 0.2526, 0.6937], ["O", 0.0495, 0.4355, 0.8891], ["O", 0.5304, 0.603, 0.4259], ["O", 0.4294, 0.3309, 0.1684], ["O", 0.9325, 0.6446, 0.4776], ["Y", 0.4934, 0.4187, 0.3226], ["O", 0.3268, 0.5952, 0.6026], ["O", 0.7192, 0.5141, 0.5638], ["Zr", 0.8184, 0.6258, 0.1154], ["Zr", 0.2264, 0.2659, 0.4618], ["O", 0.2618, 0.1688, 0.3012]]}, "run_times": ["r²SCAN and HSE06 on the channel's crystal in our DFT code (8 atoms): 26 s on 16 vCPUs (Intel Xeon).", "melt, quench and vibrations of the glass with PET-MAD, 6 runs (100 atoms): 1,414 to 1,990 s each on 4 vCPUs (AMD EPYC).", "r²SCAN relaxation of the glass in our DFT code, 6 runs (100 atoms): 198 to 527 s each on 16 vCPUs (AMD EPYC, Intel Xeon).", "levels of the glass in our DFT code, once with HSE06 and twice with dielectric-dependent PBE0, 6 runs (100 atoms): 188 to 588 s each on 16 vCPUs (AMD EPYC, Intel Xeon).", "melt and quench of the insulator on the channel with PET-MAD, 10 runs (212 atoms): 784 to 1,228 s each on 16 vCPUs (AMD EPYC, Intel Xeon).", "r²SCAN relaxation of the stack in our DFT code, 10 runs (212 atoms): 115 to 446 s each on 16 vCPUs (AMD EPYC, Intel Xeon)."]}